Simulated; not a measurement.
{"formula": "GaSnIrS2", "space_group": "Cm", "property": "electronic permittivity and Born charges", "method": {"name": "HSE06 perturbation theory, with the ions held, on the structure from r²SCAN", "program": "dft", "known_error": "In our tests of HSE06 on 19 crystals without moments, the electronic permittivity was typically 2% from the measured one, and at worst 35% too low."}, "notes": ["The indices and the reflectance, at normal incidence, hold well below the gap and above the vibrations, and the polarisability is by Clausius and Mossotti's relation. A single permittivity is a mean over directions, and the single index and the reflectance follow from the mean electronic permittivity. The principal indices are listed lowest first, and the birefringence is their spread.", "Tensors have x along a and y in the plane of a and b, and a Born tensor is that of the atom at its site's listed position, with a row for each direction of the field. An element's sites are numbered in the structure's order.", "The structure's stability wasn't tested in HSE06.", "The values leave out spin–orbit coupling."], "caution": "Some of these results are doubtful; see the notes after them.", "values": {"electronic_permittivity": 10.4, "refractive_index": 3.23, "principal_refractive_indices": [3.145, 3.205, 3.344], "birefringence": 0.199, "reflectance_below_the_gap": 0.278, "electronic_polarisability_Å3_per_formula_unit": 18.1, "electronic_permittivity_tensor": [[10.2, 0, 0.2], [0, 11.2, 0], [0.2, 0, 10.0]], "born_charges_e": [{"site": "Ga", "mean": 2.72, "tensor": [[2.9, 0, -0.04], [0, 2.71, 0], [0.1, 0, 2.56]]}, {"site": "Sn", "mean": 3.39, "tensor": [[3.52, 0, -0.51], [0, 2.92, 0], [-0.36, 0, 3.72]]}, {"site": "Ir", "mean": -2.13, "tensor": [[-2.42, 0, 0.24], [0, -1.38, 0], [0.28, 0, -2.59]]}, {"site": "S1", "mean": -1.87, "tensor": [[-1.79, 0, 0.3], [0, -2.1, 0], [0.37, 0, -1.74]]}, {"site": "S2", "mean": -2.1, "tensor": [[-2.2, 0, 0.01], [0, -2.15, 0], [-0.39, 0, -1.94]]}]}, "structure": {"cell": {"a": 10.535, "b": 3.922, "c": 5.101, "beta": 108.94}, "sites": [["Ga", "2a", 0, 0, 0], ["Sn", "2a", 0.3421, 0, 0.4406], ["Ir", "2a", 0.7737, 0, 0.6862], ["S", "2a", 0.2074, 0, 0.926], ["S", "2a", 0.5556, 0, 0.3176]], "relaxed_in": "r²SCAN", "starting_structure": "a calculated one from the Alexandria database"}, "ground_state": {"method": "r²SCAN", "program": "dft", "energy_above_hull_meV_per_atom": 76, "magnetic_order": "none"}, "notes_on_the_results": {"notes": ["Those differ slightly, which adds to the error of any difference between the runs, and can by itself fail a check.", "The field's first k-mesh was too coarse, so HSE06's response is from a finer one.", "Where the gap without exact exchange is narrow or closed, as it is here, HSE06's electronic permittivity can be far off.", "The remaining notes are on the crystal's structure and ground state.", "At its size, the gap in r²SCAN is typically 20 to 40% too narrow, by our tests, and can be under half the real one."]}, "run_times": {"this_property": ["HSE06 single point (5 atoms, 100 k-points): 20 s on 16 vCPUs (Intel Xeon).", "HSE06 DFPT permittivity and Born charges with their ground state (5 atoms, 100 k-points): 5.5 min on 16 vCPUs (Intel Xeon).", "r²SCAN DFPT permittivity and Born charges with their ground state (5 atoms, 100 k-points): 86 s on 4 vCPUs (Intel Xeon).", "r²SCAN DFPT permittivity and Born charges with their ground state (5 atoms, 243 k-points, 825-point k-mesh for the density and further k-points of its own for the field's response): 60 s on 16 vCPUs (Intel Xeon).", "HSE06 DFPT permittivity and Born charges with their ground state (5 atoms, 315 k-points, further k-points of its own for the field's response): 65 s on 32 vCPUs (Intel Xeon).", "Together these used 2.5 vCPU-hours."]}}